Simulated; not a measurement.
{"formula": "RhPt3Ge4", "space_group": "Pm", "property": "electric field gradients and quadrupole couplings", "method": {"name": "r²SCAN", "program": "dft", "known_error": "These runs use's own PAW data, which differ from the ground state's."}, "notes": ["The gradients are for atoms at rest. Vzz is the tensor's principal value of largest size. A coupling is the size of eQVzz/h, for the isotope's tabulated quadrupole moment Q (Stone, IAEA, INDC(NDS)-0833, 2021). A site's number counts its element's sites in the structure's order.", "Spin–orbit coupling is left out, which can move the gradients at and beside Pt. In our tests it moved some heavy elements' by next to nothing, and Bi's in Bi₂Se₃ by over half."], "caution": "Some of these results are doubtful; see the notes after them.", "values": {"sites": {"Rh": {"Vzz_1e21_V_per_m2": 2.3, "asymmetry": 0.8}, "Pt1": {"Vzz_1e21_V_per_m2": 10.6, "asymmetry": 0.69, "Vzz_axis": "along b"}, "Pt2": {"Vzz_1e21_V_per_m2": 7.8, "asymmetry": 0.07, "Vzz_axis": "along b"}, "Pt3": {"Vzz_1e21_V_per_m2": 7.3, "asymmetry": 0.67, "Vzz_axis": "along b"}, "Ge1": {"Vzz_1e21_V_per_m2": -8.84, "asymmetry": 0.59, "isotope": "73Ge", "quadrupole_coupling_size_MHz": 41.9, "highest_NQR_line_MHz": 6.78}, "Ge2": {"Vzz_1e21_V_per_m2": -7.66, "asymmetry": 0.37, "isotope": "73Ge", "quadrupole_coupling_size_MHz": 36.3, "highest_NQR_line_MHz": 5.98}, "Ge3": {"Vzz_1e21_V_per_m2": 9.77, "asymmetry": 0.56, "isotope": "73Ge", "quadrupole_coupling_size_MHz": 46.3, "highest_NQR_line_MHz": 7.51}, "Ge4": {"Vzz_1e21_V_per_m2": 8.51, "asymmetry": 0.72, "isotope": "73Ge", "quadrupole_coupling_size_MHz": 40.3, "highest_NQR_line_MHz": 6.43}}}, "structure": {"cell": {"a": 5.67, "b": 3.66, "c": 6.173, "beta": 90.2}, "sites": [["Rh", "1a", 0, 0, 0], ["Pt", "1a", 0.4981, 0, 0.1102], ["Pt", "1b", 0.4937, 0.5, 0.4991], ["Pt", "1b", 0.9955, 0.5, 0.614], ["Ge", "1a", 0.3083, 0, 0.7241], ["Ge", "1a", 0.8173, 0, 0.385], ["Ge", "1b", 0.1801, 0.5, 0.2152], ["Ge", "1b", 0.6932, 0.5, 0.8963]], "relaxed_in": "r²SCAN", "starting_structure": "a calculated one from the Open Quantum Materials Database"}, "ground_state": {"method": "r²SCAN", "program": "dft", "energy_above_hull_meV_per_atom": 0, "magnetic_order": "none"}, "notes_on_the_results": {"notes": ["By Löwdin's projections in the DFT code, Pt1's d orbitals hold 8.94 electrons, and dxy + dx²−y² − (dxz + dyz)/2 − dz² is −0.03, with z along the axis of Vzz; Pt2's d orbitals hold 8.96 electrons, and dxy + dx²−y² − (dxz + dyz)/2 − dz² is −0.03, with z along the axis of Vzz; Pt3's d orbitals hold 8.95 electrons, and dxy + dx²−y² − (dxz + dyz)/2 − dz² is −0.03, with z along the axis of Vzz. These counts move charge from anions to cations, so they compare only between sites with like neighbours, and to about 0.03 electron. A positive imbalance makes Vzz more positive, but uneven p orbitals, which aren't counted, often outweigh it.", "The gradient at Pt1, Pt2 and Pt3 is what is left of large parts that cancel.", "At Rh, Ge1, Ge2, Ge3 and Ge4, a coarser mesh of k-points may change the gradient by up to a quarter, or by 0.04 × 10²¹ V/m² where it is small.", "We haven't compared a gradient at Pt1, Pt2 and Pt3 with measurement, so the known error doesn't cover it."]}, "run_times": {"this_property": ["r²SCAN single point with electric field gradients (8 atoms, 3,080 k-points): 2.0 min on 16 vCPUs (Intel Xeon).", "r²SCAN single point with electric field gradients on a coarser k-mesh as a check (8 atoms, 1,430 k-points): 7.2 min on 4 vCPUs (Intel Xeon).", "r²SCAN single point (8 atoms, 672 k-points): 25 s on 16 vCPUs (AMD EPYC).", "Together these used 67 vCPU-minutes."]}}